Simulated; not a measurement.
{"formula": "Ca2Mn3CuGe4", "space_group": "P-4m2", "property": "surface energy and work function", "of": {"face": "(0 0 1)", "terminations": ["Ge, with 2 Mn at 1.45 Å beneath it as cut", "Ca, with Ge at 1.26 Å and MnCu at 2.62 Å beneath it as cut"]}, "method": {"name": "r²SCAN on a slab", "program": "dft", "known_error": "In our r²SCAN tests on four faces of Fe and Ni, work functions were 0.25 to 1.0 eV too low, and Fe's mean surface energy matched measurement; other magnets' are untested."}, "notes": ["The slab was started in the crystal's magnetic order, and no other was tried at the face.", "The surface stress is rough: in our test on one face of a metal, it went from 0.8 to 1.9 N/m with the mesh and the thickness.", "The moments are sizes, for each element's outermost atoms, however deep those lie. Each is within a sphere whose radius is about 0.4 of its atom's shortest bond, so a change in that bond at the face changes the value by that alone.", "The cut breaks 23.1 Ca–Ge (3.21 Å), 23.1 Ca–Mn (3.43 Å) and 5.8 Ge–Ge (2.53 Å) bonds per nm², for the two new faces together.", "The slab's two sides differ, so its energy and stress are their means, and any pair of numbers is in the order of the terminations.", "The slab is bare and stoichiometric. A learned potential (PET-OMat) chose its cut and starting positions, from which r²SCAN relaxed it, with its middle held. A reconstruction may have been missed, and no other thickness was tried.", "The remaining notes are on the crystal's structure and ground state.", "r²SCAN can give a metal moments that are too large, or that the real one lacks, and can choose the wrong order."], "structure": {"cell": {"a": 4.166, "c": 10.684}, "sites": [["Ca", "2g", 0, 0.5, 0.2546], ["Mn", "1a", 0, 0, 0], ["Mn", "1b", 0.5, 0.5, 0], ["Mn", "1c", 0.5, 0.5, 0.5], ["Cu", "1d", 0, 0, 0.5], ["Ge", "2g", 0, 0.5, 0.6274], ["Ge", "2g", 0, 0.5, 0.8641]], "relaxed_in": "r²SCAN", "starting_structure": "a calculated one, made by putting other elements into a structure from the Materials Project or the Crystallography Open Database and relaxing it with the learned potential PET-OMat", "slab": {"atoms": 10, "thickness_A": 10.7, "surface_cell": {"a": 4.17, "b": 4.17, "gamma": 90.0}}}, "values": {"mean_surface_energy_J_per_m2": 1.25, "work_function_eV": [5.07, 2.44], "mean_tensile_surface_stress_averaged_over_directions_N_per_m": 0.0, "outer_atoms_move_out_from_slab_middle_A": [{"Ge": -0.2}, {"Ca": -0.29}], "moment_within_spheres_of_topmost_atoms_μB": [{"Mn": 3.5}, {"Mn": 3.72}], "their_moment_within_spheres_in_the_crystal_μB": [{"Mn": 3.7}, {"Mn": 3.66}]}, "ground_state": {"method": "r²SCAN", "program": "dft", "energy_above_hull_meV_per_atom": 6, "magnetic_order": "ferrimagnetic"}, "notes_on_the_results": {"notes": ["Another cut of this face gives 1.17 J/m², as the mean of its two sides."]}, "run_times": {"this_property": ["The learned potential PET-OMat, first guess at the structure, which DFT may not use (10 atoms): 9 s on 4 vCPUs (Intel Xeon).", "The learned potential PET-OMat, screening and relaxations of candidate slabs, 4 runs (at most 96 atoms): from 22 s (1 face) to 3.5 min (13 faces) on 16 vCPUs (AMD EPYC), summing to 5.4 min.", "r²SCAN relaxation in a fixed cell, 5 runs (spin-polarised, cell with vacuum): from 42 s (10 atoms, 81 k-points, 4 steps) to 5.8 min (30 atoms, 36 k-points, 5 steps) on 16 vCPUs (Intel Xeon), summing to 17 min.", "r²SCAN single point, 9 runs (spin-polarised): from 48 s (10 atoms, 1,183 k-points) to 6.6 min (30 atoms, 65 k-points, cell with vacuum) on 16 vCPUs (Intel Xeon), summing to 22 min.", "Together these used 12 vCPU-hours.", "These runs were for 5 cuts of its faces together."]}}